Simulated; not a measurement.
{"formula": "BaMgTl", "space_group": "P4/nmm", "property": "Bader charges", "method": {"name": "r²SCAN, with Bader's analysis of the density", "program": "our DFT code", "known_error": "In our tests on over 100 crystals, our DFT code's and VASP's mean charges of an element differed by 0.01 e in the median, and by about 0.3 e at most, in perchlorates, where our DFT code's match a calculation with all the electrons."}, "notes": ["A Bader charge is not an oxidation state: in a salt it's usually smaller, and in an alloy it also counts how the atoms share the space.", "Our own script averages the atoms' charges, and gives any maximum of the density on a bond between two like atoms of a non-metal or metalloid to those atoms.", "Electrons between the atoms, as in an electride, count as an atom's unless the density has a maximum there.", "The values leave out spin–orbit coupling."], "structure": {"origin_choice": 2, "cell": {"a": 4.983, "c": 8.267}, "sites": [["Ba", "2c", 0.25, 0.25, 0.3318], ["Mg", "2a", 0.75, 0.25, 0], ["Tl", "2c", 0.25, 0.25, 0.7904]], "relaxed_in": "r²SCAN", "starting_structure": "a calculated one from the Open Quantum Materials Database"}, "values": {"mean_charges_e": {"Ba": 1.13, "Mg": 1.21, "Tl": -2.34}, "mean_basin_volumes_Å3": {"Ba": 34.1, "Mg": 11.3, "Tl": 57.2}}, "ground_state": {"method": "r²SCAN", "program": "our DFT code", "energy_above_hull_meV_per_atom": 0, "magnetic_order": "none"}, "run_times": {"this_property": ["Our DFT code, r²SCAN single point with Bader charges (6 atoms, 392 k-points): 9 s on 4 vCPUs (AMD EPYC)."]}}